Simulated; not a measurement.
{"formula": "EuMgH4", "space_group": "Cmc2_1", "property": "magnetocrystalline anisotropy and orbital moments", "method": {"name": "r²SCAN with spin–orbit coupling, in the projected form, by second variation, and then self-consistently, without the spins' canting", "program": "dft", "known_error": "On insulators of Gd and Eu in our tests, the results that passed our checks missed the measured anisotropy by up to 0.4 meV for each such atom. r²SCAN has no unique form for spins that can tilt. On 60 random magnets with small cells, in the DFT code but with older PAW data and coarser k-meshes, the spin–orbit part in its multicollinear form, which we trust less, differed from the projected form's by a median of 21%, and had the other sign for 6."}, "notes": ["The anisotropy field is 2K/M, the magnetic hardness is √(K/μ₀M²), and the bound on the energy product is for a coercivity as large as that field.", "A half-filled f shell has next to no orbital moment, so its own anisotropy is small. In our tests on gadolinium and on compounds of it and of europium, the results that passed our checks missed the measured anisotropy by up to 0.4 meV for each such atom in insulators, in r²SCAN, and by up to 1.8 in metals, in PBEsol. Semilocal functionals put europium's filled f levels too high, so where they come near the Fermi level the miss can be larger. In our tests on its compounds they mostly came so near that no result passed them.", "The anisotropy is for 0 K, and includes the dipolar energy. We haven't tested the orbital moments against measurements.", "The remaining notes are on the crystal's structure and ground state.", "r²SCAN can make the volume of a compound of divalent Eu 5% too small.", "r²SCAN puts europium's filled 4f states too high, so the real gap may be much wider than r²SCAN's.", "r²SCAN can choose the wrong magnetic order, or give one to a crystal that really has none."], "caution": "The crystal's structure or ground state is in some doubt; see the notes after the results.", "values": {"anisotropy_constant_MJ_per_m3": 1.0, "anisotropy_energy_meV_per_magnetic_atom": 0.44, "easy_axis": "a", "hard_axis": "b", "direction_is_clear_of_the_known_error": true, "anisotropy_field_T": 2.2, "magnetic_hardness_parameter": 0.96, "bound_on_the_energy_product_kJ_per_m3": 269, "spin_magnetisation_T": 1.16, "orbital_moments_μB": {"spins along a": {"Eu": -0.076}, "spins along c": {"Eu": -0.069}}}, "structure": {"cell": {"a": 3.863, "b": 13.105, "c": 5.542}, "sites": [["Eu", "4a", 0, 0.1516, 0], ["Mg", "4a", 0, 0.4163, 0.0505], ["H", "4a", 0, 0.068, 0.5965], ["H", "4a", 0, 0.2971, 0.2522], ["H", "4a", 0, 0.3322, 0.7725], ["H", "4a", 0, 0.4555, 0.4028]], "relaxed_in": "r²SCAN", "starting_structure": "a calculated one from the Materials Project"}, "ground_state": {"method": "r²SCAN", "program": "dft", "energy_above_hull_meV_per_atom": 0, "magnetic_order": "ferromagnetic"}, "notes_on_the_results": {"notes": ["Spin–orbit coupling is added to the collinear state by second variation, and then self-consistently. In r²SCAN the spin moments within atomic spheres are Eu 6.63 μB. Without spin–orbit coupling, and on a rough k-mesh, the gap is about 0.4 eV. With the coupling, the narrowest in the self-consistent runs is 0.12 eV.", "The easiest direction is a. Spins along c cost 0.44 meV per magnetic atom more, and along b, the hardest, 0.46. The barrier between the first two is K = 1.00 MJ/m³, to within about 0.06 from the k-points and their smearing.", "In meV per magnetic atom, the energy along c less that along a is made of +0.374 from spin–orbit coupling in second variation, +0.011 from making it self-consistent and +0.053 from the dipolar fields between the atoms (without a sample's shape). Half the change in each element's spin–orbit energy is Eu +0.374, Mg +0.001, H +0.000. That splits what two elements cause together equally between them, and would add up to the first part if second order were exact.", "Orbital moments are means over a site's atoms, projected on orthogonalised (Löwdin) atomic orbitals, in second variation, and positive where parallel to the atom's spin.", "The dipolar part is summed over the spin density of the run without spin–orbit coupling. It leaves out each atom's field on itself, taking an atom to be all the points that lie nearest to it. With touching spheres as the atoms, it would be +0.051 meV per magnetic atom, in place of +0.053.", "In its projected form, r²SCAN sees the spin density only along the direction that is being tested, so a tilt of the spins away from that direction has no exchange field. Symmetry lets the spins cant when they lie along some of these directions. The projected form leaves out the energy of that canting, which can exceed the whole anisotropy, and reverse its sign. Second variation in the multicollinear form, which includes canting but can also give an ion a false anisotropy, above all one of spin ½, would make the whole energy along c less that along a +0.44 meV per magnetic atom, in place of +0.44.", "The finest k-mesh has 1,080 points, with a smearing of 0.05 eV. The directions are compared by their free energies at that smearing. The PAW data and the cutoff, of 561 eV, are the defaults of the DFT code.", "The remaining notes are on the crystal's structure and ground state.", "Learned potentials relaxed some other structures of this formula and put them higher, and DFT didn't calculate them, so one may still be lower."]}, "run_times": {"this_property": ["r²SCAN single point (12 atoms, 135 k-points, spin-polarised): 16 s on 8 vCPUs (Intel Xeon).", "NumPy and SciPy, dipolar sum over the spin density: 7 s on 8 vCPUs (Intel Xeon).", "r²SCAN single point with force-theorem magnetic anisotropy, continued from the converged state (12 atoms, 135 k-points, 1,080-point k-mesh for the non-self-consistent bands, spin-polarised): 2.8 min on 8 vCPUs (Intel Xeon).", "r²SCAN+SOC single point, 3 runs (12 atoms, 1,080 k-points, non-collinear): 2.6 to 3.8 min each on 8 vCPUs (Intel Xeon), summing to 9.6 min.", "r²SCAN single point with force-theorem magnetic anisotropy (12 atoms, 135 k-points, 1,080-point k-mesh for the non-self-consistent bands, spin-polarised): 2.7 min on 8 vCPUs (Intel Xeon).", "Together these used 2.1 vCPU-hours."]}}